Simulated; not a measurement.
{"series": "Loss of Me from AlMe2Z as a radical, in the gas", "what_changes": "the ligand Z, which stays", "about": "These values are gathered from the members' own records, and the series may have further members that aren't given here. A pair of members is compared in the methods that have both. The methods disagree on it if two put it in opposite orders, each by more than any stated margin, and it's otherwise too close to tell if one is within that margin. Signs are counted likewise. A percentage is null where the mean size is within the margin. Agreement between methods doesn't show that they're right.", "quantities": [{"quantity": "the reaction's enthalpy at 298 K, in kJ/mol", "methods_and_checks": ["Single points, in Gaussian bases, on PBE0-D3(BJ) structures, with shared vibrational and spin–orbit terms. CCSD(T) is in a triple-zeta basis, with MP2's correction to quadruple zeta. A member may never have been made. The check that follows covers only the members that are marked as within it. On 36 measured main-group bond enthalpies (nearly all to H, halogens or alkyls, and none of them to Ga or In), ωB97M-V is off by a mean of 10 kJ/mol (3.1%), and passes the marks that were set beforehand."], "members": [{"member": "AlCpMe2 (Z = Cp)", "ωB97M-V": 333.2, "PBE0-D3(BJ)": 310.3, "r²SCAN-D4": 296.7, "ωB97M(2)": 328.5, "CCSD(T)": 321.1}, {"member": "AlHMe2 (Z = H)", "ωB97M-V": 355.6, "PBE0-D3(BJ)": 331.8, "r²SCAN-D4": 319.4, "ωB97M(2)": 351.2, "CCSD(T)": 343.5}, {"member": "AlMe3 (Z = Me)", "ωB97M-V": 356.5, "PBE0-D3(BJ)": 332.0, "r²SCAN-D4": 319.8, "ωB97M(2)": 351.7, "CCSD(T)": 344.5}, {"member": "AlMe2Et (Z = Et)", "ωB97M-V": 356.0, "PBE0-D3(BJ)": 331.1, "r²SCAN-D4": 319.3, "ωB97M(2)": 351.0, "CCSD(T)": 343.7}, {"member": "AlMe2(CF3) (Z = CF3, trifluoromethyl)", "ωB97M-V": 359.6, "PBE0-D3(BJ)": 336.0, "r²SCAN-D4": 323.3, "ωB97M(2)": 355.3, "CCSD(T)": 348.7}, {"member": "AlMe2(SiH3) (Z = SiH3, silyl)", "ωB97M-V": 346.3, "PBE0-D3(BJ)": 324.0, "r²SCAN-D4": 311.8, "ωB97M(2)": 343.6, "CCSD(T)": 335.9}, {"member": "AlMe2F (Z = F)", "ωB97M-V": 357.6, "PBE0-D3(BJ)": 334.9, "r²SCAN-D4": 322.5, "ωB97M(2)": 352.5, "CCSD(T)": 347.1}, {"member": "AlMe2Cl (Z = Cl)", "ωB97M-V": 356.0, "PBE0-D3(BJ)": 333.0, "r²SCAN-D4": 320.3, "ωB97M(2)": 351.9, "CCSD(T)": 345.3}, {"member": "AlMe2Br (Z = Br)", "ωB97M-V": 352.9, "PBE0-D3(BJ)": 330.0, "r²SCAN-D4": 317.1, "ωB97M(2)": 349.1, "CCSD(T)": 342.9}, {"member": "AlMe2I (Z = I)", "ωB97M-V": 349.2, "PBE0-D3(BJ)": 326.2, "r²SCAN-D4": 313.0, "ωB97M(2)": 345.8, "CCSD(T)": 339.1}, {"member": "AlMe2(NH2) (Z = NH2, amido)", "ωB97M-V": 362.4, "PBE0-D3(BJ)": 336.4, "r²SCAN-D4": 323.8, "ωB97M(2)": 355.4, "CCSD(T)": 348.5}, {"member": "AlMe2(NMe2) (Z = NMe2, dimethylamido)", "ωB97M-V": 362.5, "PBE0-D3(BJ)": 335.3, "r²SCAN-D4": 322.0, "ωB97M(2)": 354.4, "CCSD(T)": 347.3}, {"member": "AlMe2(NEtMe) (Z = NEtMe, ethylmethylamido)", "ωB97M-V": 362.5, "PBE0-D3(BJ)": 335.2, "r²SCAN-D4": 321.9, "ωB97M(2)": 354.4, "CCSD(T)": 347.2}, {"member": "AlMe2(NEt2) (Z = NEt2, diethylamido)", "ωB97M-V": 363.1, "PBE0-D3(BJ)": 335.4, "r²SCAN-D4": 322.1, "ωB97M(2)": 354.9, "CCSD(T)": 347.6}, {"member": "AlMe2(OH) (Z = OH, hydroxo)", "ωB97M-V": 354.5, "PBE0-D3(BJ)": 330.7, "r²SCAN-D4": 317.7, "ωB97M(2)": 349.4, "CCSD(T)": 343.5}, {"member": "AlMe2(OMe) (Z = OMe, methoxo)", "ωB97M-V": 356.5, "PBE0-D3(BJ)": 332.0, "r²SCAN-D4": 319.2, "ωB97M(2)": 350.8, "CCSD(T)": 344.7}, {"member": "AlMe2(OEt) (Z = OEt, ethoxo)", "ωB97M-V": 356.2, "PBE0-D3(BJ)": 331.6, "r²SCAN-D4": 318.6, "ωB97M(2)": 350.3, "CCSD(T)": 344.3}, {"member": "AlMe2(OiPr) (Z = OiPr, isopropoxo)", "ωB97M-V": 356.8, "PBE0-D3(BJ)": 331.9, "r²SCAN-D4": 319.2, "ωB97M(2)": 350.9, "CCSD(T)": 344.8}, {"member": "AlMe2(OtBu) (Z = OtBu, tert-butoxo)", "ωB97M-V": 357.2, "PBE0-D3(BJ)": 331.4, "r²SCAN-D4": 318.4, "ωB97M(2)": 350.7, "CCSD(T)": 344.7}, {"member": "AlMe2(OSiH3) (Z = OSiH3, siloxo)", "ωB97M-V": 356.9, "PBE0-D3(BJ)": 333.2, "r²SCAN-D4": 320.5, "ωB97M(2)": 351.3, "CCSD(T)": 345.5}, {"member": "AlMe2(acac) (Z = acac, acetylacetonato)", "ωB97M-V": 381.8, "PBE0-D3(BJ)": 354.0, "r²SCAN-D4": 341.3, "ωB97M(2)": 372.8, "CCSD(T)": 365.0}, {"member": "AlMe2(Me-amd) (Z = Me-amd, N,N'-dimethylacetamidinato)", "ωB97M-V": 370.6, "PBE0-D3(BJ)": 343.0, "r²SCAN-D4": 328.5, "ωB97M(2)": 362.1, "CCSD(T)": 353.9}], "agreement": {"margin": 4.0, "all methods": {"on_each_member's_sign": {"agree": 22, "disagree": 0}, "on_each_pair's_order": {"agree": 103, "disagree": 0, "too_close_to_tell": 128}}, "PBE0-D3(BJ) against ωB97M-V": {"on_each_member's_sign": {"agree": 22, "disagree": 0}, "on_each_pair's_order": {"agree": 114, "disagree": 0, "too_close_to_tell": 117}, "mean_difference": -24.8, "mean_absolute_difference_as_percent_of_the_mean_size": 6.9, "mean_absolute_difference_in_changes_between_members_as_percent_of_their_mean_size": 23.0}, "r²SCAN-D4 against ωB97M-V": {"on_each_member's_sign": {"agree": 22, "disagree": 0}, "on_each_pair's_order": {"agree": 110, "disagree": 0, "too_close_to_tell": 121}, "mean_difference": -37.6, "mean_absolute_difference_as_percent_of_the_mean_size": 10.5, "mean_absolute_difference_in_changes_between_members_as_percent_of_their_mean_size": 26.1}, "ωB97M(2) against ωB97M-V": {"on_each_member's_sign": {"agree": 22, "disagree": 0}, "on_each_pair's_order": {"agree": 114, "disagree": 0, "too_close_to_tell": 117}, "mean_difference": -5.72, "mean_absolute_difference_as_percent_of_the_mean_size": 1.6, "mean_absolute_difference_in_changes_between_members_as_percent_of_their_mean_size": 22.6}, "CCSD(T) against ωB97M-V": {"on_each_member's_sign": {"agree": 22, "disagree": 0}, "on_each_pair's_order": {"agree": 106, "disagree": 0, "too_close_to_tell": 125}, "mean_difference": -12.5, "mean_absolute_difference_as_percent_of_the_mean_size": 3.5, "mean_absolute_difference_in_changes_between_members_as_percent_of_their_mean_size": 25.8}}}, {"quantity": "the length of the bond that breaks, in Å", "methods_and_checks": ["Relaxed in PBE0-D3(BJ), in the DFT code. On 33 measured gas-phase bond lengths, PBE0-D3(BJ) is off by a mean of 0.009 Å (0.5%), and passes the marks that were set beforehand."], "members": [{"member": "AlCpMe2 (Z = Cp)", "PBE0-D3(BJ)": 1.971}, {"member": "AlHMe2 (Z = H)", "PBE0-D3(BJ)": 1.954}, {"member": "AlMe3 (Z = Me)", "PBE0-D3(BJ)": 1.958}, {"member": "AlMe2Et (Z = Et)", "PBE0-D3(BJ)": 1.958}, {"member": "AlMe2(CF3) (Z = CF3, trifluoromethyl)", "PBE0-D3(BJ)": 1.941}, {"member": "AlMe2(SiH3) (Z = SiH3, silyl)", "PBE0-D3(BJ)": 1.956}, {"member": "AlMe2F (Z = F)", "PBE0-D3(BJ)": 1.942}, {"member": "AlMe2Cl (Z = Cl)", "PBE0-D3(BJ)": 1.941}, {"member": "AlMe2Br (Z = Br)", "PBE0-D3(BJ)": 1.942}, {"member": "AlMe2I (Z = I)", "PBE0-D3(BJ)": 1.942}, {"member": "AlMe2(NH2) (Z = NH2, amido)", "PBE0-D3(BJ)": 1.953}, {"member": "AlMe2(NMe2) (Z = NMe2, dimethylamido)", "PBE0-D3(BJ)": 1.956}, {"member": "AlMe2(NEtMe) (Z = NEtMe, ethylmethylamido)", "PBE0-D3(BJ)": 1.956}, {"member": "AlMe2(NEt2) (Z = NEt2, diethylamido)", "PBE0-D3(BJ)": 1.956}, {"member": "AlMe2(OH) (Z = OH, hydroxo)", "PBE0-D3(BJ)": 1.953}, {"member": "AlMe2(OMe) (Z = OMe, methoxo)", "PBE0-D3(BJ)": 1.952}, {"member": "AlMe2(OEt) (Z = OEt, ethoxo)", "PBE0-D3(BJ)": 1.952}, {"member": "AlMe2(OiPr) (Z = OiPr, isopropoxo)", "PBE0-D3(BJ)": 1.952}, {"member": "AlMe2(OtBu) (Z = OtBu, tert-butoxo)", "PBE0-D3(BJ)": 1.953}, {"member": "AlMe2(OSiH3) (Z = OSiH3, siloxo)", "PBE0-D3(BJ)": 1.946}, {"member": "AlMe2(acac) (Z = acac, acetylacetonato)", "PBE0-D3(BJ)": 1.955}, {"member": "AlMe2(Me-amd) (Z = Me-amd, N,N'-dimethylacetamidinato)", "PBE0-D3(BJ)": 1.963}]}]}